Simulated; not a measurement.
{"title": "the first reaction of F₂ near the Si–Si back bond of (*Si)₂(*SiF)SiF, on Si(100)-(2×1), with one F on each dimer atom (strained by +2%)", "sort": "an etchant's first reaction at a bond", "process": "chemical etching, by neutral molecules or atoms in a vacuum, with no ions, light or solvent", "equation": "the surface + F₂(g) → F (on a further Si46 and a further Si51) + F (on its neighbour Si41), with the surface's Si46–Si51 parted", "notation": "A star marks an atom that is bound to the rest of the solid, a dot a dangling bond, and (g) one molecule or atom in the gas.", "surface": "Si(100)-(2×1), with one F on each dimer atom. The slab was stretched by 2% along both directions of its plane, and its held atoms kept their heights.", "molecules": ["F₂, fluorine"], "method": {"slab": "The slab was cut from the bulk crystal, with 7 atomic layers and an H-capped back. The lowest 2 layers and their H are held. For this record DFT relaxed all but the 32 held atoms of the slab's 80 (Si₅₆H₁₆F₈), in a periodic cell of 11.09 by 11.09 Å at 90° (1.23 nm²) that is 25 Å high. The cell's sides and the held atoms' places were set beforehand, with our DFT code, another plane-wave PAW code.", "dft": "Plane-wave PAW DFT in VASP 6.6.1, with a cutoff of 500 eV, a 2×2 mesh of k-points shifted from Γ by 0.5 and 0.5 of a step, Gaussian smearing of 0.01 eV and a dipole correction. Each gas is one molecule in a box, at the same cutoff. The PAW datasets are VASP's F_GW_new, H_GW and Si, whose projectors are applied in real space on slabs. Structures were converged on r²SCAN+rVV10's own forces, to 0.03 eV/Å unless a doubt says otherwise, by our optimiser, in which a learned potential only chooses the next point. Each energy is then a single point from a fresh start, with its total moment held at a whole number. Where a closed shell on a slab had orbitals that polarise easily, or a narrow gap, a start with opposed moments was tried too, and a triplet if that won, if the gap was narrow or, in r²SCAN+rVV10, if one atom had filled and empty levels close together. A molecule with a small gap was tried at other total moments. Other methods began from r²SCAN+rVV10's moments, and on a slab kept an open shell's total. The lowest state is given, and that search can miss a lower one. The values in HSE06-D3(BJ), rev-vdW-DF2 and RPBE are such single points on r²SCAN+rVV10's structures, and not those methods' own minima or saddles. RPBE has no dispersion term, so can put a state that dispersion binds, as it does a large adsorbed molecule, far too high. Short launches in RPBE start each run, seed its spins, and print the charges of r²SCAN+rVV10's orbitals, which they then hold still. Their energies and forces, of which VASP can warn, aren't used. HSE06's exact exchange is on VASP's coarser grid (PRECFOCK = Fast), which by an estimate puts about 1% of such cases off by 0.02 to 0.05 eV, or over 10% of a small value.", "search": "Paths were searched with the potential PET-MAD (PET-MAD-S 1.6, learned from r²SCAN without spin), with D3(BJ) added. From 5 choices of reacting atoms it relaxed 80 poses with the bonds half made, tried to climb from 16 of them to saddles, and drove the bonds from 10 other starts, and found 10 paths, repeats included. The choices were of these sorts: end on; side on. One of the lowest paths was then tried in DFT. A lower path, or another reaction altogether, may exist. Any barrier between the gas and the path's start wasn't searched for in DFT. Beside those counts, a second search from 40 new starts, with another learned potential, offered DFT no further path. Paths that begin after some other reaction were refused.", "zero_point_terms": "They are harmonic, from the vibrations of 10 atoms at and around the reacting bonds, with all the others held. DFT's are from central differences of 0.03 Å, which soften the turning of an X–H, so that a free H₂'s or HF's reads up to about 200i cm⁻¹. "}, "known_errors": ["Where 17 saddles from the same search were set against experiments, mostly for small molecules on silicon and metals, r²SCAN+rVV10's energy from the gas was off by 0.38 eV on average (70% of their mean size), and too low in 16. Against seven measured activation energies of eliminations from silanes, halodisilanes and germanes in the gas, r²SCAN+rVV10 with zero-point terms was off by 0.18 eV on average (8%), and missed our mark on the changes between like reactions (0.28 eV off, or about 100% of their mean size). On those molecules ωB97M-V (7%) and CCSD(T) (5%) met our marks. The highest step of one atom's removal didn't predict the measured activation energies of eight whole etches of Si and SiO₂, and missed our mark. Three of those, all by halogens or their atoms, had a stage for which no path to a stable product was found, and the other five were off by 0.8 eV on average (about 80%). These checks, and any counts of repeated searches, are from calculations in our DFT code, another code. The quickest 26 of 28 steps that were searched afresh in both codes had the same sort of outcome, though in one a search found only a part of the path. Their r²SCAN+rVV10 barriers and other energies differed by a mean 0.018 eV (under 2%), and by at most 0.05 eV but for two reaction energies (0.13 and 0.28 eV), whose searches probably found different products. The other 2 weren't compared.", "In a random 44 steps with a whole barrier, a harder search from another seed moved that by a mean 0.04 eV (3%), and lowered no highest saddle by over 0.05 eV, but in two it found only a barrier 0.3 or 0.5 eV (5 or 48%) higher. Of eight with a partial or stray path, it lowered one by 1.05 eV (75% of those barriers' mean). Of 11 with no barrier, it gave a saddle in one. ", "Energies are electronic ones, extrapolated to no smearing, with no zero-point, thermal or entropy terms and no spin–orbit coupling. They hold for this slab and coverage, and the slab's size wasn't varied for this case.", "Only this bond was searched, so the etchant may react more easily at another. "], "doubts": ["Some of these results are doubtful; see the notes after them."], "reacting_bonds": {"mechanism_searched": "A search for the cleavage of just this bond found no path from the whole etchant and surface. So this one asked only for one F–F bond's parting beside it, and the equation tells what followed.", "how_the_search_began": "side on", "bonds_to_break": ["F81–F82"], "pairs_that_the_search_drew_together": ["Si49–F81", "Si41–F82"], "bonds_free_to_break_or_stay": ["Si49–Si41"]}, "outcome": "No barrier was found along this path. DFT followed it downhill to the reacted state. It starts 0.08 eV below the reactants apart, with the gas's nearest atom 3.1 Å from one of the surface's.", "values": [{"quantity": "barrier from the path's start to its end", "definition": "No saddle was found, in r²SCAN+rVV10. The other methods didn't test that.", "eV": {"r²SCAN+rVV10": 0.0}}, {"quantity": "reaction energy", "definition": "The energy of the path's end less that of the reactants apart. It's negative where the step releases energy. The product is the minimum in which this path ends, and may not be the lowest.", "eV": {"r²SCAN+rVV10": -6.01, "HSE06-D3(BJ)": -5.71, "rev-vdW-DF2": -5.74, "RPBE": -5.04}, "agreement": "The slab's 3 methods with dispersion agree on the sign, and span 0.30 eV, or 5% of r²SCAN+rVV10's value. RPBE, without dispersion, has the same sign as r²SCAN+rVV10.", "zero_point_term_to_add_eV": {"r²SCAN+rVV10": 0.04}}], "states": {"about": "All of these are r²SCAN+rVV10's, unless a key names another method. An atom's number is its place in the cell, and a bonded neighbour is any atom within about 1.3 times the sum of the covalent radii, which at a saddle can be a mere contact. Energies count from the surface before the step, with any arriving gas far away. A slab's gap and edges are those of the whole thin slab at its k-points, surface states and underside included, so they aren't the material's own. Those points omit Γ, so they can overstate even the slab's gap, and serve only to compare states. Where a molecule has no bound empty level, its LUMO is a state of its box. The dipole is the whole cell's, and is positive where its positive end is on top. Bader's charges are left out where their basins were doubtful, and on a slab with covalent bonds between like atoms, where their signs can mislead. Hirshfeld's are on another scale, and are usually several times smaller. ", "in_order": [{"state": "the surface before the step", "is": "a minimum", "lengths_Å": {"Si49–Si41": 2.37}, "bonded_neighbours_Å": {"Si41": "Si37 2.37, Si50 2.37, Si49 2.37, Si34 2.39", "Si49": "F73 1.60, Si48 2.37, Si41 2.37, Si52 2.43"}, "hirshfeld_charges_e": {"Si41": -0.01, "Si49": 0.19}, "gap_eV": {"r²SCAN+rVV10": 1.39, "HSE06-D3(BJ)": 1.84}, "band_edges_from_the_vacuum_eV": {"r²SCAN+rVV10": {"highest_filled": -6.9, "lowest_empty": -5.51}, "HSE06-D3(BJ)": {"highest_filled": -7.25, "lowest_empty": -5.41}}, "dipole_e_Å": -1.02}, {"state": "the arriving gas", "is": "a molecule of F₂", "lengths_Å": {"F81–F82": 1.4}, "bonded_neighbours_Å": {"F81": "F82 1.40", "F82": "F81 1.40"}, "hirshfeld_charges_e": {"F81": 0.0, "F82": 0.0}, "homo_lumo_gap_eV": {"r²SCAN+rVV10": 4.66, "HSE06-D3(BJ)": 7.13}}, {"state": "the path's start", "is": "no minimum, but the point from which DFT's free relaxation began, as the potential's search placed it", "energy_eV": -0.08, "lengths_Å": {"F81–F82": 1.4, "Si49–F81": 4.59, "Si41–F82": 5.59, "Si49–Si41": 2.37}}, {"state": "the path's end", "is": "a minimum", "energy_eV": -6.01, "lengths_Å": {"F81–F82": 2.76, "Si49–F81": 5.61, "Si41–F82": 1.68, "Si49–Si41": 2.36}, "bonded_neighbours_Å": {"Si41": "F82 1.68, Si49 2.36, Si50 2.37, Si34 2.40, Si37 2.70", "Si49": "F73 1.61, Si41 2.36, Si48 2.38, Si52 2.41", "F81": "Si51 1.74, Si46 1.85", "F82": "Si41 1.68"}, "hirshfeld_charges_e": {"Si41": 0.07, "Si49": 0.18, "F81": -0.06, "F82": -0.22}, "gap_eV": {"r²SCAN+rVV10": 1.26, "HSE06-D3(BJ)": 1.66}, "dipole_e_Å": -1.04, "other_bonds_since_the_reactants": "Si46–F81 and Si51–F81 formed, and Si46–Si51 parted"}]}, "structures": {"about": "Positions in Å of the reacting groups and the atoms that hold them, with the vacuum along +z. The minima and saddles are r²SCAN+rVV10's. The slab is periodic in its plane, so two bonded atoms may be printed a cell apart.", "the path's start": "Si34 2.77 8.32 12.41; Si37 5.54 5.55 12.18; Si41 4.22 6.87 13.64; Si46 1.32 9.77 13.64; Si48 1.45 4.09 13.64; Si49 3.30 5.02 14.81; Si50 6.07 7.79 14.81; Si51 2.25 0.53 14.81; Si52 5.02 3.30 14.81; F73 2.92 5.40 16.33; F81 3.17 8.20 18.12; F82 4.05 9.08 18.77", "the path's end": "Si34 2.81 8.25 12.36; Si37 5.42 5.69 12.33; Si41 3.98 7.11 14.12; Si46 1.13 9.53 13.43; Si48 1.47 4.14 13.61; Si49 3.29 4.99 14.89; Si50 6.11 7.79 14.90; Si51 2.41 1.03 15.06; Si52 5.06 3.34 14.80; F73 2.83 5.05 16.43; F81 1.99 10.45 14.78; F82 3.11 7.96 15.27"}, "notes_on_the_results": {"doubts": ["By the path's end, Si46–Si51 parted too. The search didn't ask for that, and the energies include it."]}, "run_times": ["r²SCAN+rVV10 relaxation in VASP, with the learned potential PET-MAD choosing the steps (80 atoms): 640 s on 16 vCPUs (AMD EPYC).", "r²SCAN+rVV10 single point in VASP, after a rough start in RPBE, 7 runs (80 to 82 atoms): 245 to 368 s each on 32 vCPUs (AMD EPYC, Intel Xeon).", "search for the step's paths with the learned potential PET-MAD and D3(BJ), 2 runs (82 atoms): 850 to 4,786 s each on 16 vCPUs (AMD EPYC).", "starts for a second search with the learned potential PET-MAD and D3(BJ), 2 runs (82 atoms): 168 to 255 s each on 8 vCPUs (AMD EPYC, Intel Xeon).", "searches for saddles and their ends with a learned potential, and not DFT, 2 runs (82 atoms): 136 to 153 s each on one shared H100.", "search for the lowest product with the learned potential PET-MAD and D3(BJ) (82 atoms): 261 s on 16 vCPUs (AMD EPYC).", "r²SCAN+rVV10 relaxation in VASP, with the learned potential PET-MAD choosing the steps, 4 runs (80 to 82 atoms): 340 to 550 s each on 32 vCPUs (AMD EPYC).", "r²SCAN+rVV10 relaxation of a molecule in VASP, with the learned potential PET-MAD choosing the steps (2 atoms): 123 s on 8 vCPUs (AMD EPYC).", "r²SCAN+rVV10 single point of a molecule in VASP, after a rough start in RPBE (2 atoms): 95 s on 8 vCPUs (AMD EPYC).", "rev-vdW-DF2 single point of a molecule in VASP, after a rough start in RPBE (2 atoms): 82 s on 8 vCPUs (AMD EPYC).", "RPBE single point of a molecule in VASP, after a rough start in RPBE (2 atoms): 48 s on 8 vCPUs (AMD EPYC).", "HSE06-D3(BJ) single point of a molecule in VASP, after a rough start in RPBE (2 atoms): 30 s on 8 vCPUs (AMD EPYC).", "rev-vdW-DF2 single point in VASP, after a rough start in RPBE, 4 runs (80 to 82 atoms): 162 to 285 s each on 16 vCPUs (AMD EPYC).", "RPBE single point in VASP, after a rough start in RPBE, 4 runs (80 to 82 atoms): 124 to 245 s each on 16 vCPUs (AMD EPYC, Intel Xeon).", "HSE06-D3(BJ) single point in VASP, after a rough start in RPBE, 4 runs (80 to 82 atoms): 609 to 1,019 s each on 32 vCPUs (AMD EPYC, Intel Xeon).", "r²SCAN+rVV10 force constants by finite differences in VASP, 4 runs (80 to 82 atoms): 4,546 to 11,193 s each on 32 vCPUs (AMD EPYC, Intel Xeon).", "r²SCAN+rVV10 force constants by finite differences in VASP (2 atoms): 323 s on 8 vCPUs (AMD EPYC).", "r²SCAN+rVV10 search for saddles and their ends in VASP, with the learned potential PET-MAD choosing the steps (82 atoms): 3,049 s on 32 vCPUs (AMD EPYC).", "search for open lines to the bond with the learned potential PET-MAD and D3(BJ) (82 atoms): 334 s on 16 vCPUs (Intel Xeon).", "search for an intact product with the learned potential PET-MAD and D3(BJ) (82 atoms): 220 s on 16 vCPUs (AMD EPYC)."]}